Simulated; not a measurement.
{"formula": "YMg3Zn4", "space_group": "P4/mmm", "property": "electric field gradients and quadrupole couplings", "method": {"name": "r²SCAN", "program": "dft", "known_error": "In our tests on 74 crystals, 83 quadrupole couplings of various elements lay typically 10% from the measured ones, and within 25% four times in five, though small ones can be far off."}, "notes": ["The gradients are for atoms at rest. Vzz is the tensor's principal value of largest size. A coupling is the size of eQVzz/h, for the isotope's tabulated quadrupole moment Q (Stone, IAEA, INDC(NDS)-0833, 2021). A site's number counts its element's sites in the structure's order."], "caution": "Some of these results are doubtful; see the notes after them.", "structure": {"cell": {"a": 4.619, "c": 6.996}, "sites": [["Y", "1a", 0, 0, 0], ["Mg", "1b", 0, 0, 0.5], ["Mg", "1c", 0.5, 0.5, 0], ["Mg", "1d", 0.5, 0.5, 0.5], ["Zn", "4i", 0, 0.5, 0.2661]], "relaxed_in": "r²SCAN", "starting_structure": "a calculated one from the Alexandria database"}, "values": {"sites": {"Y": {"Vzz_1e21_V_per_m2": -1.86, "asymmetry": 0.0}, "Mg1": {"Vzz_1e21_V_per_m2": -0.76, "asymmetry": 0.0, "isotope": "25Mg", "quadrupole_coupling_size_MHz": 3.64, "highest_NQR_line_MHz": 1.09}, "Mg2": {"Vzz_1e21_V_per_m2": 0.72, "asymmetry": 0.0, "isotope": "25Mg", "quadrupole_coupling_size_MHz": 3.45, "highest_NQR_line_MHz": 1.04}, "Mg3": {"Vzz_1e21_V_per_m2": 0.88, "asymmetry": 0.0, "isotope": "25Mg", "quadrupole_coupling_size_MHz": 4.23, "highest_NQR_line_MHz": 1.27}, "Zn": {"Vzz_1e21_V_per_m2": 1.09, "asymmetry": 0.06, "Vzz_axis": "at right angles to c", "isotope": "67Zn", "quadrupole_coupling_size_MHz": 3.23, "highest_NQR_line_MHz": 0.967}}}, "ground_state": {"method": "r²SCAN", "program": "dft", "energy_above_hull_meV_per_atom": 56, "magnetic_order": "none"}, "notes_on_the_results": {"notes": ["At Zn, a coarser mesh of k-points changes the gradient by 6%.", "Among the atoms of Zn, Vzz lies along 2 different directions.", "At Y, Mg1, Mg2 and Mg3, a coarser mesh of k-points may change the gradient by up to a quarter, or by 0.04 × 10²¹ V/m² where it is small."]}, "run_times": {"this_property": ["r²SCAN single point with electric field gradients (8 atoms, 2,592 k-points): 11 s on 16 vCPUs (AMD EPYC).", "r²SCAN single point with electric field gradients (8 atoms, 1,176 k-points): 18 s on 4 vCPUs (AMD EPYC).", "Together these used 4.1 vCPU-minutes."]}}